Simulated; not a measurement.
{"formula": "C2H8ONI", "space_group": "P-1", "property": "Bader charges", "method": {"name": "r²SCAN+rVV10, with Bader's analysis of the density", "program": "our DFT code", "known_error": "In our tests on over 100 crystals, our DFT code's and VASP's mean charges of an element differed by 0.01 e in the median, and by about 0.3 e at most, in perchlorates, where our DFT code's match a calculation with all the electrons."}, "notes": ["Sites are numbered by element in the order of the structure's list, and are given only where an element's atoms differ by 0.05 e or more.", "A Bader charge is not an oxidation state: in a salt it's usually smaller, and in an alloy it also counts how the atoms share the space.", "Our own script averages the atoms' charges, and gives any maximum of the density on a bond between two like atoms of a non-metal or metalloid to those atoms.", "The values leave out spin–orbit coupling.", "The remaining notes are on the crystal's structure and ground state.", "In a crystal of molecules, the gap in r²SCAN+rVV10 was typically 35 to 45% narrower than by G₀W₀ in our tests.", "With spin–orbit coupling a gap in r²SCAN+rVV10 is usually too narrow, so it needn't be nearer the real one than the gap without."], "structure": {"cell": {"a": 4.616, "b": 7.452, "c": 8.106, "alpha": 85.34, "beta": 78.1, "gamma": 77.47}, "sites": [["C", "2i", 0.0635, 0.1897, 0.0856], ["C", "2i", 0.1249, 0.3536, 0.1604], ["H", "2i", 0.0136, 0.766, 0.0328], ["H", "2i", 0.0806, 0.541, 0.8064], ["H", "2i", 0.0696, 0.9991, 0.7489], ["H", "2i", 0.1007, 0.2437, 0.4084], ["H", "2i", 0.2702, 0.0845, 0.0565], ["H", "2i", 0.2918, 0.414, 0.0705], ["H", "2i", 0.2842, 0.4163, 0.3651], ["H", "2i", 0.4578, 0.2108, 0.2907], ["O", "2i", 0.1653, 0.8867, 0.8038], ["N", "2i", 0.2491, 0.3004, 0.3166], ["I", "2i", 0.3599, 0.756, 0.3353]], "relaxed_in": "r²SCAN+rVV10", "starting_structure": "a measured one from the Crystallography Open Database"}, "values": {"mean_charges_e": {"C": 0.39, "H": 0.28, "O": -1.18, "N": -1.15, "I": -0.71}, "charges_of_unlike_sites_e": {"C1": 0.5, "C2": 0.28, "H1": 0.05, "H2": 0.07, "H3": 0.59, "H4": 0.46, "H5": 0.06, "H6": 0.05, "H7": 0.46, "H8": 0.52}, "mean_basin_volumes_Å3": {"C": 7.6, "H": 4.6, "O": 15.4, "N": 12.9, "I": 52.5}}, "ground_state": {"method": "r²SCAN+rVV10", "program": "our DFT code", "energy_above_hull_meV_per_atom": 100, "magnetic_order": "none"}, "run_times": {"this_property": ["Our DFT code, r²SCAN+rVV10 single point with Bader charges (26 atoms, 168 k-points): 19 s on 16 vCPUs (AMD EPYC)."]}}